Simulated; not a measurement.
{"formula": "SrCa3Cu", "space_group": "Pm-3m", "property": "relaxed structure and formation energy", "method": {"name": "r²SCAN", "program": "dft", "known_error": "On alloys and other crystals with few anions or none in our tests, it missed measured formation enthalpies by 0.05 eV per atom and volumes by 1.5% on average. Its competing phases and elements may have used any of our builds. Put on one zero, their energies agreed within 0.13 meV per atom in nine of ten, but about one magnetic run in fifty ended in another state."}, "notes": ["A learned potential took the relaxation's first steps, and DFT finished it. No distortion of lower symmetry was looked for, except any that an order of spins or orbitals brings, so the crystal may be unstable against one.", "The hull is built from a list of measured and predicted phases of these elements, in the same method. Most of those were relaxed by a learned potential and then loosely by DFT, which in a few left the potential's cell as it was.", "In our tests the cohesive energies of 22 transition metals missed by 0.4 eV per atom on average, and a compound carries its elements' errors in proportion.", "The states at the Fermi level are averaged over about 0.1 eV.", "The formation energy is relative to fcc Sr (ferromagnetic in r²SCAN, unlike the real metal; the moments lower that metal by about 8 meV per Sr atom), fcc Ca and fcc Cu.", "r²SCAN can give a metal moments that are too large, or that the real one lacks, and can choose the wrong order."], "caution": "Some of these results are doubtful; see the notes after them.", "structure": {"cell": {"a": 5.787}, "sites": [["Sr", "1a", 0, 0, 0], ["Ca", "3c", 0, 0.5, 0.5], ["Cu", "1b", 0.5, 0.5, 0.5]], "relaxed_in": "r²SCAN", "before_relaxation": {"source": "a calculated one from the Alexandria database", "space_group": "Pm-3m", "cell": {"a": 5.775}, "sites": [["Sr", "1a", 0, 0, 0], ["Ca", "3c", 0, 0.5, 0.5], ["Cu", "1b", 0.5, 0.5, 0.5]]}}, "values": {"formation_energy_eV_per_atom": -0.008, "energy_above_hull_meV_per_atom": 46, "cohesive_energy_eV_per_atom": 2.4, "band_gap_eV": 0.0, "states_at_fermi_level_per_eV_per_atom": 0.56, "unenhanced_sommerfeld_coefficient_mJ_per_K2_per_mol_of_atoms": 1.31, "density_g_per_cm3": 2.32, "volume_Å3_per_atom": 38.77, "magnetic_order": "ferrimagnetic", "kind_of_order_is_decided_in_this_method": true, "net_moment_μB_per_formula_unit": 0.01, "dimensions_of_bonding": 3, "is_polar": false, "nearest_neighbours_Å": {"Ca–Cu": 2.89, "Sr–Ca": 4.09}, "neighbours": {"Sr": "12 Ca at 4.09 Å [cuboctahedron]", "Ca": "2 Cu at 2.89 Å (180° apart), 4 Sr at 4.09 Å and 8 Ca at 4.09 Å", "Cu": "6 Ca at 2.89 Å [octahedron]"}, "lowest_mixture_of_other_formulas": [{"formula": "Ca2Cu", "space_group": "Pnma", "share_of_atoms": 0.6, "formation_energy_eV_per_atom": -0.084, "structure_is_from": "the Materials Project"}, {"formula": "Sr2Ca", "space_group": "P-3m1", "share_of_atoms": 0.3, "formation_energy_eV_per_atom": -0.01, "structure_is_from": "our own calculations"}, {"formula": "Ca", "share_of_atoms": 0.1}], "energy_above_that_mixture_meV_per_atom": 46}, "notes_on_the_results": {"notes": ["Another structure of this formula, one from Alexandria in space group P2_1/m, lies 5 meV per atom above the crystal, which counts as a tie, and has nearly the same volume."]}, "run_times": {"relaxation_and_ground_state": ["The learned potential PET-MAD, first guess at the structure, which DFT may not use (5 atoms): 9 s on 4 vCPUs (Intel Xeon).", "r²SCAN single point, 6 runs: from 8 s (5 atoms, 256 k-points, light settings) to 86 s (10 atoms, 128 k-points, spin-polarised, light settings) on 4 vCPUs (Intel Xeon), summing to 3.0 min.", "r²SCAN relaxation, 2 runs (5 atoms, 4 steps): 14 s (500 k-points) and 15 s (256 k-points, spin-polarised) on 4 vCPUs.", "r²SCAN relaxation (5 atoms, 500 k-points, spin-polarised, 3 steps): 11 s on 16 vCPUs (Intel Xeon).", "r²SCAN single point with band energies (5 atoms, 500 k-points, bands at 55 k-points, spin-polarised): 24 s on 4 vCPUs (AMD EPYC).", "Together these used 19 vCPU-minutes."]}}